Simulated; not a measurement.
{"formula": "Fe5Rh2Pt5", "space_group": "C2/m", "property": "magnetic ground state among collinear orders", "method": {"name": "r²SCAN", "program": "dft", "known_error": "On metals of V to Ni other than oxides and halides in our tests, it told rightly whether a magnet has a net moment or is an antiferromagnet in 82 of 96, made strong magnets' net moments 14% too large on average, and gave moments to 13 of 22 that have no magnetic order. Its competing phases and elements may have used any of our builds. Put on one zero, their energies agreed within 0.13 meV per atom in nine of ten, but about one magnetic run in fifty ended in another state."}, "notes": ["The moments are spins alone, and a site's is that within a sphere whose radius is about 0.4 of its atom's shortest bond.", "A label such as Fe1 counts that element's sites, in the structure's order.", "The values with spin–orbit coupling rest on a further run, with no atom moved and the spins started along c. All the others leave it out.", "Moments that are too large can reverse the polarisation's sign, as they do in iron.", "r²SCAN puts the magnetic metals Cr, Fe and Co too low in energy beside many of their compounds, so one that has been made can seem unstable, most of all where that element is among its competing phases.", "In our tests r²SCAN made most magnetic metals' net moments too large, a few by over half. A weak moment can be several times too large, and even a large one may not be real."], "caution": "Some of these results are doubtful; see the notes after them.", "structure": {"cell": {"a": 13.701, "b": 2.739, "c": 10.21, "beta": 118.47}, "sites": [["Fe", "2a", 0, 0, 0], ["Fe", "4i", 0.1644, 0, 0.4897], ["Fe", "4i", 0.3014, 0, 0.2477], ["Rh", "4i", 0.0372, 0, 0.7465], ["Pt", "2d", 0, 0.5, 0.5], ["Pt", "4i", 0.338, 0, 0.9981], ["Pt", "4i", 0.3578, 0, 0.7418]], "relaxed_in": "r²SCAN", "starting_structure": "a calculated one from the Alexandria database"}, "values": {"magnetic_order": "ferromagnetic", "kind_of_order_is_decided_in_this_method": true, "net_moment_μB_per_formula_unit": 18.8, "magnetisation_T": 1.3, "site_moments_μB": {"Fe1": 3.36, "Fe2": 3.22, "Fe3": 3.3, "Rh": 0.59, "Pt1": 0.39, "Pt2": 0.35, "Pt3": 0.41}, "spin_polarisation_at_fermi_level_percent": -31, "with_spin_orbit": {"sizes_of_spin_moments_μB": {"Fe": {"from": 3.21, "to": 3.34}, "Rh": 0.53, "Pt": 0.36}, "net_spin_moment_μB_per_formula_unit": 18.52}, "without_it_on_the_same_k_points": {"sizes_of_spin_moments_μB": {"Fe": {"from": 3.22, "to": 3.35}, "Rh": 0.54, "Pt": 0.38}, "net_spin_moment_μB_per_formula_unit": 18.65}, "list_of_orders": [{"order": "parallel spins", "energy_meV_per_magnetic_atom": 0}, {"order": "spins opposed in none of the Fe2–Fe2 pairs at 2.64 Å, none of the Fe2–Fe3 pairs at 2.84 Å, none of the Fe1–Fe3 pairs at 3.67 Å and all of the Fe2–Fe3 pairs at 4.58 Å", "energy_meV_per_magnetic_atom": 33}, {"order": "spins opposed in none of the Fe2–Fe2 pairs at 2.64 Å, half of the Fe2–Fe3 pairs at 2.84 Å, none of the Fe1–Fe3 pairs at 3.67 Å and none of the Fe2–Fe3 pairs at 4.58 Å", "energy_meV_per_magnetic_atom": 42}, {"order": "spins opposed in all of the Fe2–Fe2 pairs at 2.64 Å, all of the Fe2–Fe3 pairs at 2.84 Å, none of the Fe1–Fe3 pairs at 3.67 Å and none of the Fe2–Fe3 pairs at 4.58 Å", "energy_meV_per_magnetic_atom": 76}]}, "ground_state": {"method": "r²SCAN", "program": "dft", "energy_above_hull_meV_per_atom": 91}, "notes_on_the_results": {"notes": ["By their coarse meshes of k-points, the list's energies can be several meV off.", "The polarisation is averaged over about 0.1 eV, and is negative since it favours the minority spin.", "This is the lowest state found from 31 collinear starts. The list's distances and energies, per Fe, are from rougher runs with fewer k-points, on the structure relaxed from parallel spins. With the two compared states relaxed and with the full k-points, the best other state lies 32 meV per Fe higher. The list leaves out further states, from +65 up."]}}